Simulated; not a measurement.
{"material": "amorphous SiO₂/largely crystalline HfO₂ with an oxide layer of 75% Ra and 25% Dy", "family": "dipole layers between amorphous silica and largely crystalline hafnia", "design": {"dopant": "Ra", "codopant": "Dy", "share": 25}, "added_cations_1e14_per_cm2": {"Dy": 1.81, "Ra": 5.44}, "method": "Learned potentials made this structure. NEP89 quenched the two films, and PET-MAD relaxed them, and then, with every mass set to 25 u, melted the middle of the stack at 5000 K, held it at 3200 K for 4.5 ps, cooled it to 1400 K in 9 ps and then to 100 K, and relaxed it. r²SCAN in our DFT code at 500 eV (PAW, Γ point, dipole correction) then relaxed it for up to 12 steps, towards 0.12 eV/Å. Atoms tagged 0 stayed where the potentials put them, and those tagged 2 moved as one body. The undoped stacks' and crystalline oxides' values were calculated beforehand in our DFT code, with the same PAW files. A threshold shift is the vacuum step of a blank, which is the same stack with a layer of HfO₂, less this stack's. The learned potential is poor for open 4f shells, so it melted Y in place of Dy, and only the DFT relaxation tells the two apart. There Dy is trivalent, with its 4f electrons held in the core, so their levels are left out of the gap.", "check_against_measurements": "This method missed its check: for six elements, differences between mean shifts were 0.32 V off, where 0.25 was allowed and predicting no change gives 0.44. That supports a large change's direction, and not its size. The other quantities are unchecked. Measured with Dy alone, in other stacks: about −0.25 V from a 1 nm cap, of which an unknown share reached the interface (Van Elshocht et al., Journal of Vacuum Science and Technology B 27, 209, 2009). No measured shift was compared for Ra.", "limits": "There is no silicon channel, gate metal or fixed charge, and the layer was put at the interface by hand. The potentials have no explicit long-range electrostatics. PET-MAD's energies favour large dipoles more than r²SCAN's do, so it probably exaggerates differences between layers. The slab's free faces can set its gap. The melt's height is fixed by an assumed volume for each oxide, which the added thickness mostly repeats.", "note": "This is one small glass. Its step scatters from glass to glass by 0.6 to 1.2 V, depending on the layer, so only the mean of many is a prediction. A state's shares are as our DFT code divides it among the atoms, and another division would give other shares.", "caution": "Some of these results are doubtful; see the notes after them.", "zero_of_the_shifts": "The blank only adds HfO₂ to HfO₂, which should shift nothing, yet its vacuum step lies 0.26 ± 0.05 V from that of the stack with no layer, for an unknown cause. So the zero of these shifts is unsure by about that much, and those from the blank were mostly more negative than the measured ones.", "threshold_shift_of_all_cells_V": {"mean": -1.025, "standard_error": 0.08, "cells": 124, "mean_from_the_stack_with_no_layer": -0.768}, "r2SCAN": {"vacuum_step_hafnia_less_silica_eV": -1.205, "slab_gap_eV": 3.962, "highest_filled_state_shares": {"O": 0.89, "Si": 0.04, "Hf": 0.0, "Ra": 0.06, "Dy": 0.0}, "lowest_empty_state_shares": {"O": 0.48, "Si": 0.0, "Hf": 0.44, "Ra": 0.07, "Dy": 0.0}, "threshold_shift_V": 0.207, "largest_force_left_eV_per_angstrom": 0.104, "dopants": {"Dy": {"effective_coordination_number": 4.63, "oxygen_bond_angstrom": 2.216, "share_of_its_oxygens_on_Si": 0.62, "share_of_its_oxygens_on_Hf": 0.38}, "Ra": {"effective_coordination_number": 5.85, "oxygen_bond_angstrom": 2.778, "share_of_its_oxygens_on_Si": 0.23, "share_of_its_oxygens_on_Hf": 0.77}}, "Si_O_Si_bridges": 43, "oxygens_on_one_Si": 10, "O_O_bonds": 0}, "structure_from_the_learned_potentials": {"cell_angstrom": [10.5, 10.5, 30.0], "elements": "O O Si Si Si Si O Si O O O Si O O O O O O O O Si Si Si Si O O O O O O O Si O O O O O O Si O Si O O O Si Si Si Si O O Si Si Si O O O Si O O O O O O Si Si Si O O O O O O Hf O O O Hf O Hf O O Hf Hf O Hf O O O O Hf O Hf Hf O O O O O O O O O O O O O O O O Hf O O Hf Hf O Hf O O O O Hf Hf Hf O Hf Hf Hf Hf O O O O O O Hf O O O O Hf Hf O O Hf Ra Ra Dy O O O Ra Ra O O O Dy O O Ra O Ra", "tags": "01000011111001110101001001000010001001101101101111101111101100010011000011211122222122212221112211222121211111121222211212121221121122211211212111111111111111111", "positions_angstrom": [[1.488, 1.186, 7.005], [3.938, 1.455, 10.136], [5.208, 3.607, 6.349], [2.001, 6.512, 8.57], [0.108, 1.765, 7.7], [2.524, 10.424, 6.779], [9.613, 1.376, 11.772], [9.33, 10.421, 12.413], [3.264, 3.297, 11.947], [3.842, 1.019, 12.82], [7.987, 0.196, 13.395], [10.142, 4.735, 8.0], [2.964, 9.984, 8.298], [6.997, 8.115, 10.238], [2.897, 8.27, 12.334], [7.229, 0.579, 15.966], [0.076, 7.246, 5.206], [8.995, 2.184, 14.84], [6.92, 10.474, 6.218], [4.238, 9.463, 10.346], [5.449, 0.636, 6.552], [6.545, 5.991, 6.491], [4.124, 4.659, 11.666], [3.738, 6.014, 6.214], [5.057, 3.62, 7.966], [6.758, 4.271, 10.123], [7.717, 6.801, 5.735], [5.443, 2.107, 5.872], [2.614, 6.814, 5.382], [1.752, 9.341, 5.847], [2.452, 7.31, 9.914], [5.653, 4.68, 9.029], [9.348, 0.839, 7.19], [1.266, 7.563, 7.574], [7.088, 6.29, 12.087], [9.539, 5.99, 7.179], [3.376, 6.123, 7.799], [4.824, 7.113, 11.106], [9.759, 4.655, 10.884], [9.103, 8.836, 6.32], [3.53, 8.061, 10.844], [0.183, 1.631, 9.303], [10.342, 3.314, 7.219], [8.963, 9.469, 11.122], [7.001, 4.704, 11.658], [9.23, 7.217, 6.135], [3.159, 1.732, 11.539], [7.637, 1.346, 14.591], [4.338, 4.861, 10.07], [9.263, 4.43, 9.332], [0.306, 1.957, 10.873], [4.172, 0.146, 9.177], [3.01, 7.049, 13.491], [0.408, 3.524, 11.165], [10.256, 6.096, 11.222], [6.22, 8.706, 12.736], [6.291, 7.608, 11.57], [7.96, 9.428, 8.415], [1.647, 1.226, 11.423], [6.847, 0.3, 10.483], [6.523, 4.466, 5.923], [3.907, 4.44, 5.786], [3.986, 0.092, 6.032], [7.722, 9.544, 10.009], [1.427, 7.761, 5.957], [8.323, 10.082, 6.988], [5.578, 4.288, 12.394], [3.301, 5.656, 12.645], [5.176, 6.732, 6.024], [1.083, 5.178, 8.61], [6.45, 5.825, 8.142], [5.37, 0.556, 8.171], [7.667, 1.15, 20.681], [6.174, 7.745, 20.144], [7.554, 4.224, 22.972], [4.436, 5.648, 18.74], [5.599, 0.875, 17.219], [9.43, 5.339, 21.132], [7.554, 8.005, 24.351], [0.559, 6.759, 22.77], [4.054, 4.23, 22.982], [5.805, 5.341, 23.255], [4.052, 8.008, 24.357], [0.8, 0.718, 18.779], [5.804, 0.097, 23.264], [0.554, 4.229, 22.981], [9.304, 1.459, 24.744], [4.288, 1.158, 15.814], [2.303, 1.464, 24.751], [4.054, 2.76, 24.375], [5.804, 1.461, 24.741], [7.615, 6.404, 20.582], [2.34, 9.878, 18.973], [5.609, 9.317, 17.524], [2.304, 9.156, 24.788], [2.304, 3.909, 24.794], [9.025, 7.768, 20.301], [2.039, 9.128, 17.179], [9.3, 3.905, 24.793], [0.557, 9.483, 22.971], [4.046, 1.511, 22.788], [8.998, 7.559, 16.51], [2.302, 6.714, 24.735], [5.782, 2.747, 18.075], [7.552, 1.507, 22.786], [1.754, 2.728, 15.084], [8.926, 2.562, 20.15], [7.063, 5.472, 16.364], [7.942, 5.271, 18.897], [8.913, 5.723, 17.039], [4.13, 0.504, 18.805], [4.042, 6.759, 22.771], [10.443, 3.263, 15.604], [0.556, 8.007, 24.356], [5.806, 9.152, 24.783], [2.304, 0.102, 23.269], [7.554, 9.479, 22.965], [7.118, 0.342, 18.95], [1.615, 7.034, 14.28], [4.052, 9.484, 22.971], [4.203, 6.628, 20.536], [0.554, 2.76, 24.376], [5.492, 9.512, 19.544], [9.305, 6.709, 24.723], [0.478, 1.376, 20.629], [9.304, 5.34, 23.255], [2.304, 5.346, 23.26], [5.634, 4.617, 17.496], [2.198, 0.447, 21.029], [5.807, 3.906, 24.794], [10.01, 5.143, 15.365], [1.066, 3.227, 20.164], [5.802, 6.712, 24.722], [0.556, 1.511, 22.789], [7.554, 2.758, 24.372], [2.334, 5.931, 20.953], [0.146, 5.969, 18.752], [9.303, 9.15, 24.781], [9.307, 0.154, 21.101], [9.94, 4.146, 19.482], [9.306, 0.096, 23.264], [4.363, 4.389, 16.065], [7.552, 6.753, 22.767], [0.403, 6.962, 20.592], [9.749, 7.114, 13.364], [2.324, 6.511, 16.844], [4.01, 2.863, 14.571], [10.417, 9.744, 13.336], [8.5, 4.189, 11.937], [4.105, 7.384, 14.607], [2.076, 10.215, 14.766], [9.372, 9.465, 18.148], [6.323, 2.002, 13.92], [5.768, 5.402, 21.154], [5.832, 0.29, 21.144], [5.907, 0.345, 12.348], [9.887, 3.662, 17.492], [3.731, 8.478, 19.808], [3.822, 2.704, 20.389], [1.044, 8.577, 19.791], [6.388, 8.034, 15.418]]}, "structure_after_r2SCAN": {"cell_angstrom": [10.5, 10.5, 30.0], "elements": "O O Si Si Si Si O Si O O O Si O O O O O O O O Si Si Si Si O O O O O O O Si O O O O O O Si O Si O O O Si Si Si Si O O Si Si Si O O O Si O O O O O O Si Si Si O O O O O O Hf O O O Hf O Hf O O Hf Hf O Hf O O O O Hf O Hf Hf O O O O O O O O O O O O O O O O Hf O O Hf Hf O Hf O O O O Hf Hf Hf O Hf Hf Hf Hf O O O O O O Hf O O O O Hf Hf O O Hf Ra Ra Dy O O O Ra Ra O O O Dy O O Ra O Ra", "tags": "01000011111001110101001001000010001001101101101111101111101100010011000011211122222122212221112211222121211111121222211212121221121122211211212111111111111111111", "positions_angstrom": [[1.488, 1.186, 7.005], [3.947, 1.454, 10.114], [5.208, 3.607, 6.349], [2.001, 6.512, 8.57], [0.108, 1.765, 7.7], [2.524, 10.424, 6.779], [9.676, 1.31, 11.786], [9.471, 10.306, 12.353], [3.264, 3.182, 11.986], [3.911, 0.871, 12.763], [8.083, -0.045, 13.287], [10.142, 4.735, 8.0], [2.964, 9.984, 8.298], [7.243, 7.97, 10.269], [3.093, 8.168, 12.315], [7.42, 0.211, 15.859], [0.076, 7.246, 5.206], [9.13, 1.905, 14.73], [6.92, 10.474, 6.218], [4.268, 9.456, 10.323], [5.449, 0.636, 6.552], [6.545, 5.991, 6.491], [4.191, 4.477, 11.667], [3.738, 6.014, 6.214], [5.057, 3.62, 7.966], [6.793, 4.241, 10.071], [7.717, 6.801, 5.735], [5.443, 2.107, 5.872], [2.614, 6.814, 5.382], [1.752, 9.341, 5.847], [2.464, 7.31, 9.904], [5.653, 4.68, 9.029], [9.348, 0.839, 7.19], [1.266, 7.563, 7.574], [7.045, 6.133, 12.113], [9.539, 5.99, 7.179], [3.376, 6.123, 7.799], [4.934, 7.07, 10.846], [9.796, 4.589, 10.864], [9.103, 8.836, 6.32], [3.619, 8.01, 10.787], [0.192, 1.596, 9.291], [10.342, 3.314, 7.219], [9.169, 9.429, 11.001], [7.04, 4.563, 11.631], [9.23, 7.217, 6.135], [3.185, 1.628, 11.543], [7.78, 1.056, 14.527], [4.353, 4.755, 10.082], [9.273, 4.392, 9.318], [0.346, 1.894, 10.865], [4.172, 0.146, 9.177], [3.146, 6.929, 13.448], [0.456, 3.465, 11.128], [10.289, 6.027, 11.189], [6.198, 8.545, 12.678], [6.358, 7.476, 11.499], [7.96, 9.428, 8.415], [1.681, 1.133, 11.383], [6.919, 0.166, 10.5], [6.523, 4.466, 5.923], [3.907, 4.44, 5.786], [3.986, 0.092, 6.032], [7.847, 9.454, 10.016], [1.427, 7.761, 5.957], [8.323, 10.082, 6.988], [5.649, 4.021, 12.339], [3.493, 5.581, 12.586], [5.176, 6.732, 6.024], [1.083, 5.178, 8.61], [6.45, 5.825, 8.142], [5.37, 0.556, 8.171], [7.876, 0.696, 20.524], [6.365, 7.268, 20.053], [7.76, 3.731, 22.816], [4.671, 5.194, 18.614], [5.803, 0.447, 17.131], [9.621, 4.831, 20.977], [7.761, 7.512, 24.195], [0.766, 6.266, 22.614], [4.261, 3.737, 22.826], [6.011, 4.848, 23.1], [4.259, 7.515, 24.201], [0.999, 0.244, 18.66], [6.011, -0.396, 23.108], [0.761, 3.736, 22.826], [9.51, 0.966, 24.588], [4.489, 0.781, 15.746], [2.51, 0.971, 24.595], [4.26, 2.267, 24.219], [6.011, 0.968, 24.586], [7.811, 5.92, 20.43], [2.551, 9.407, 18.856], [5.865, 8.876, 17.403], [2.511, 8.664, 24.632], [2.511, 3.416, 24.639], [9.229, 7.266, 20.166], [2.227, 8.686, 17.094], [9.507, 3.412, 24.637], [0.764, 8.99, 22.816], [4.253, 1.018, 22.632], [9.161, 7.138, 16.355], [2.509, 6.221, 24.579], [6.025, 2.315, 17.989], [7.759, 1.014, 22.63], [1.978, 2.379, 15.011], [9.126, 2.116, 20.022], [7.319, 5.012, 16.196], [8.081, 4.821, 18.724], [9.149, 5.315, 16.886], [4.346, 0.039, 18.695], [4.249, 6.266, 22.615], [10.654, 2.903, 15.452], [0.763, 7.514, 24.2], [6.013, 8.659, 24.627], [2.511, -0.391, 23.113], [7.761, 8.986, 22.809], [7.344, -0.125, 18.825], [1.732, 6.883, 14.18], [4.259, 8.991, 22.816], [4.413, 6.146, 20.378], [0.76, 2.266, 24.22], [5.697, 9.036, 19.4], [9.512, 6.216, 24.568], [0.688, 0.917, 20.477], [9.511, 4.847, 23.1], [2.51, 4.854, 23.104], [5.938, 4.191, 17.406], [2.394, -0.014, 20.908], [6.014, 3.413, 24.638], [10.314, 4.798, 15.256], [1.276, 2.763, 19.976], [6.009, 6.219, 24.566], [0.762, 1.018, 22.633], [7.761, 2.264, 24.216], [2.549, 5.422, 20.823], [0.326, 5.504, 18.582], [9.509, 8.657, 24.625], [9.508, -0.305, 20.942], [10.153, 3.658, 19.308], [9.512, -0.397, 23.109], [4.619, 4.052, 16.001], [7.759, 6.26, 22.612], [0.605, 6.475, 20.422], [9.836, 6.98, 13.404], [2.563, 6.092, 16.67], [4.21, 2.518, 14.556], [10.55, 9.633, 13.281], [8.546, 4.079, 11.896], [4.207, 7.233, 14.597], [2.289, 9.854, 14.705], [9.578, 9.016, 18.036], [6.445, 1.756, 13.93], [5.975, 4.888, 21.013], [6.054, -0.194, 21.01], [5.969, 0.162, 12.338], [10.081, 3.183, 17.332], [3.942, 7.988, 19.66], [4.072, 2.274, 20.242], [1.265, 8.091, 19.693], [6.606, 7.625, 15.271]]}, "notes_on_the_results": {"known_limit": "Where our DFT code holds a lanthanide's 4f shell in the core, it uses pslibrary's PAW files with an added f projector. That projector was set by agreement with VASP, so a repeat in VASP isn't wholly independent. "}, "run_times": ["melt and quench of 2 cells with the learned potential PET-MAD, 64 runs (161 atoms): 2,037 to 5,938 s each on 4 vCPUs (AMD EPYC, Intel Xeon).", "r²SCAN relaxation in our DFT code, 127 runs (161 atoms): 320 to 2,757 s each on 16 vCPUs (AMD EPYC, Intel Xeon).", "HSE06 single point in our DFT code, 4 runs (161 atoms): 553 to 1,303 s each on 16 vCPUs (AMD EPYC, Intel Xeon)."]}